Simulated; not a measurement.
{"formula": "KSnSb", "space_group": "P6_3mc", "property": "Seebeck coefficient against doping and temperature", "of": {"carriers": "electrons"}, "method": {"name": "Boltzmann equation at a constant relaxation time, on HSE06's bands with spin–orbit coupling, as our own script fitted them to its levels and r²SCAN's", "program": "The DFT code and BoltzTraP2 26.3.1", "known_error": "In our tests on 16 doped crystals with gaps under 1 eV in r²SCAN, it missed 66 measured coefficients by 20 μV/K in the median, and nine in ten by under 70. Our checks add no k-points between the lines that a note describes, so a value can occasionally be off by several times what they show, above all where many bands cross near an edge, as in a supercell."}, "notes": ["Each mass is that of one parabolic band with as many electrons and the same conductivity or Seebeck coefficient. Those are of the electrons alone, and count the undoped crystal's own among them.", "The values without an axis are for grains of all orientations side by side.", "While one sign of carrier conducts, the coefficient depends on how the relaxation time changes with energy, and not on its length. The second set of values has scattering in proportion to the density of states, which in doped crystals missed measurements by more, nearly always falling short, and sometimes had the wrong sign.", "The highest power factor is sought among the dopings of 10¹⁷ to 10²¹ per cm³ that give the coefficient the carriers' own sign, and leave the Fermi level within 0.5 eV of the gap.", "Doping only moves the Fermi level in the static crystal's bands, which is crude at 10²¹ per cm³. Phonon drag and polarons are left out, and whether the crystal can be so doped or so heated isn't calculated.", "The remaining notes are on the crystal's structure and ground state.", "Without spin–orbit coupling, a narrow gap in r²SCAN+rVV10 of a compound of Sb, Te, Hg or Tl can be too wide as well as too narrow.", "With spin–orbit coupling a gap in r²SCAN+rVV10 is usually too narrow, so it needn't be nearer the real one than the gap without."], "caution": "Some of these results are doubtful; see the notes after them.", "structure": {"cell": {"a": 4.381, "c": 12.975}, "sites": [["K", "2b", "1/3", "2/3", 0], ["Sn", "2a", 0, 0, 0.2009], ["Sb", "2b", "1/3", "2/3", 0.3106]], "relaxed_in": "r²SCAN+rVV10", "starting_structure": "a measured one from the Crystallography Open Database"}, "values": {"net_doping_per_cm3": [1e+18, 1e+19, 1e+20, 1e+21], "seebeck_coefficient_microvolt_per_K": {"300 K": [-488, -293, -122, -34], "600 K": [-576, -386, -198, -66], "900 K": [-316, -431, -250, -95]}, "seebeck_coefficient_with_scattering_by_density_of_states_microvolt_per_K": {"300 K": [-429, -238, -84, -11], "600 K": [-502, -328, -146, -27], "900 K": [33, -344, -190, -44]}, "seebeck_coefficient_by_axis_microvolt_per_K": {"a": {"300 K": [-488, -293, -122, -34], "600 K": [-581, -386, -198, -67], "900 K": [-485, -439, -251, -98]}, "c": {"300 K": [-486, -291, -121, -34], "600 K": [-557, -383, -196, -60], "900 K": [46, -397, -244, -83]}}, "conductivity_over_relaxation_time_1e18_per_ohm_m_s": {"300 K": [0.11, 1.1, 11, 88], "600 K": [0.11, 1.1, 10, 85], "900 K": [0.22, 1.0, 9.7, 82]}, "conductivity_over_relaxation_time_by_axis_1e18_per_ohm_m_s": {"a": {"300 K": [0.14, 1.4, 13, 110], "600 K": [0.13, 1.3, 13, 100], "900 K": [0.23, 1.2, 12, 100]}, "c": {"300 K": [0.064, 0.63, 6.1, 49], "600 K": [0.06, 0.59, 5.7, 46], "900 K": [0.21, 0.57, 5.3, 43]}}, "undoped_seebeck_coefficient_microvolt_per_K": {"300 K": -126, "600 K": -136, "900 K": -134}, "undoped_seebeck_coefficient_with_scattering_by_density_of_states_microvolt_per_K": {"300 K": 659, "600 K": 314, "900 K": 189}, "undoped_seebeck_coefficient_by_axis_microvolt_per_K": {"a": {"300 K": -798, "600 K": -508, "900 K": -400}, "c": {"300 K": 659, "600 K": 335, "900 K": 227}}, "undoped_conductivity_over_relaxation_time_1e18_per_ohm_m_s": {"300 K": 9.8e-06, "600 K": 0.013, "900 K": 0.19}, "undoped_conductivity_over_relaxation_time_by_axis_1e18_per_ohm_m_s": {"a": {"300 K": 7.9e-06, "600 K": 0.011, "900 K": 0.17}, "c": {"300 K": 1.4e-05, "600 K": 0.018, "900 K": 0.25}}, "undoped_carriers_of_each_sign_per_cm3": {"300 K": 46000000000000.0, "600 K": 7e+16, "900 K": 1.1e+18}, "fermi_level_above_the_conduction_band_bottom_eV": {"300 K": [-0.08, -0.01, 0.08, 0.32], "600 K": [-0.22, -0.09, 0.05, 0.31], "900 K": [-0.34, -0.2, 0.0, 0.3]}, "conductivity_mass_in_electron_masses": {"300 K": [0.25, 0.25, 0.26, 0.32], "600 K": [0.27, 0.27, 0.27, 0.33], "900 K": [0.29, 0.29, 0.29, 0.34]}, "seebeck_mass_in_electron_masses": {"300 K": [0.96, 0.96, 0.99, 1.1], "600 K": [1.0, 1.0, 1.0, 1.1], "900 K": [1.0, 1.0, 1.0, 1.1]}, "highest_power_factor_over_relaxation_time_1e10_W_per_m_K2_s": {"300 K": 16, "600 K": 45, "900 K": 80}, "doping_at_that_power_factor_per_cm3": {"300 K": 9e+19, "600 K": 3e+20, "900 K": 5e+20}, "seebeck_coefficient_at_that_power_factor_microvolt_per_K": {"300 K": -129, "600 K": -134, "900 K": -138}, "gap_of_these_bands_eV": 0.64}, "ground_state": {"method": "r²SCAN+rVV10", "program": "dft", "energy_above_hull_meV_per_atom": 0, "magnetic_order": "none"}, "notes_on_the_results": {"notes": ["The bands are r²SCAN's, corrected by a fit to HSE06's own levels at 40 k-points. Near the edges the fit misses a point that is left out of it by about 2 meV, on average.", "The bands have a gap of 0.64 eV, against a gap of 0.50 eV in r²SCAN with spin–orbit coupling. HSE06 was made self-consistent on a thin k-mesh, which can widen a narrow gap by about 0.05 eV.", "The sums count the calculated bands' states within 1.2 eV of the band edges, with BoltzTraP2's limit on the Fermi function's argument (fd._FD_XMAX) set to 60. For the second set, our script finds the mean squared velocity at each energy in bins of 0.005 meV, on up to eight randomly shifted k-meshes.", "BoltzTraP2 interpolated the bands from 394 k-points that symmetry leaves distinct, and misses further points near the edges by about 1 meV. The crystal's lattice planes lie up to 13.0 Å apart, so each k-point near a band edge was put on a line of 12 across the zone, at right angles to those planes. As a check, the sums were repeated with lines of half as many, and with a Fourier series that is smoother from one line to the next, each time with other random shifts. That changes the given tables of Seebeck coefficients and conductivities by 3% or less, with a coefficient's size taken as at least 86 μV/K and at most 500.", "The undoped crystal's own electrons and holes change the coefficient by 10 μV/K or more up to 10¹⁹ per cm³ at 900 K, and the second set's often at heavier doping and lower temperature too. Those values hang on the gap, and on giving electrons and holes the same relaxation time.", "The undoped values hang on the gap, and the coefficient above all on the assumption that electrons and holes have the same relaxation time. At 300, 600 and 900 K the two sets disagree even in its sign, so the bands alone don't settle it. At 300 and 600 K they hold only for a perfect crystal, since a real one's defects can outnumber so few carriers."]}, "run_times": {"this_property": ["r²SCAN single point, 2 runs (6 atoms): 5 s (54 k-points) and 11 s (243 k-points) on 4 vCPUs (AMD EPYC).", "r²SCAN single point with band energies, 4 runs (6 atoms, 147 k-points): from 8 s (bands at 14 k-points) to 16 s (bands at 72 k-points) on 4 vCPUs (AMD EPYC), summing to 45 s.", "r²SCAN+SOC single point with band energies, 6 runs (6 atoms, 147 k-points): from 8 s (bands at 24 k-points) to 33 s (bands at 109 k-points) on 16 vCPUs, summing to 2.5 min.", "r²SCAN+SOC single point with band energies, 2 runs (6 atoms, 147 k-points): 12 s (bands at 5 k-points) and 25 s (bands at 8 k-points) on 4 vCPUs.", "Gaussian-process model of a hybrid's correction to the bands, 3 runs: 1 s each on 4 vCPUs (AMD EPYC), summing to 3 s.", "HSE06+SOC single point with band energies, 2 runs (6 atoms, 32 k-points, light settings): 3.1 min (bands at 14 k-points) and 4.5 min (bands at 18 k-points) on 16 vCPUs.", "BoltzTraP2, band interpolation and Boltzmann transport, 3 runs (6 atoms, 14 bands): from 18 s (394 irreducible k-points) to 33 s (328 irreducible k-points) on 4 vCPUs (AMD EPYC), summing to 77 s.", "Together these used 2.9 vCPU-hours."]}}